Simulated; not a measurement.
{"title": "the first reaction of H₂O₂ near the Si–Si dimer bond of (*Si)₂(*SiH)SiH, on Si(100)-(2×1), with one H on each dimer atom (strained by +2%)", "sort": "an etchant's first reaction at a bond", "process": "chemical etching, by neutral molecules or atoms in a vacuum, with no ions, light or solvent", "equation": "the surface + H₂O₂(g) → H₂O (near the surface, with no covalent bond to it) + O (on a further Si43 and its neighbour Si52), with the surface's Si43–Si52 parted", "notation": "A star marks an atom that is bound to the rest of the solid, a dot a dangling bond, and (g) one molecule or atom in the gas.", "surface": "Si(100)-(2×1), with one H on each dimer atom. The slab was stretched by 2% along both directions of its plane, and its held atoms kept their heights.", "molecules": ["H₂O₂, hydrogen peroxide"], "method": {"slab": "The slab was cut from the bulk crystal, with 7 atomic layers and an H-capped back. The lowest 2 layers and their H are held. For this record DFT relaxed all but the 32 held atoms of the slab's 80 (Si₅₆H₂₄), in a periodic cell of 11.09 by 11.09 Å at 90° (1.23 nm²) that is 25 Å high. The cell's sides and the held atoms' places were set beforehand, with our DFT code, another plane-wave PAW code.", "dft": "Plane-wave PAW DFT in VASP 6.6.1, with a cutoff of 500 eV, a 2×2 mesh of k-points shifted from Γ by 0.5 and 0.5 of a step, Gaussian smearing of 0.01 eV and a dipole correction. Each gas is one molecule in a box, at the same cutoff. The PAW datasets are VASP's H_GW, O_GW_new and Si, whose projectors are applied in real space on slabs. Structures were converged on r²SCAN+rVV10's own forces, to 0.03 eV/Å unless a doubt says otherwise, by our optimiser, in which a learned potential only chooses the next point. Each energy is then a single point from a fresh start, with its total moment held at a whole number. Where a closed shell on a slab had orbitals that polarise easily, or a narrow gap, a start with opposed moments was tried too, and a triplet if that won, if the gap was narrow or, in r²SCAN+rVV10, if one atom had filled and empty levels close together. A molecule with a small gap was tried at other total moments. Other methods began from r²SCAN+rVV10's moments, and on a slab kept an open shell's total. The lowest state is given, and that search can miss a lower one. The values in HSE06-D3(BJ), rev-vdW-DF2 and RPBE are such single points on r²SCAN+rVV10's structures, and not those methods' own minima or saddles. RPBE has no dispersion term, so can put a state that dispersion binds, as it does a large adsorbed molecule, far too high. Short launches in RPBE start each run, seed its spins, and print the charges of r²SCAN+rVV10's orbitals, which they then hold still. Their energies and forces, of which VASP can warn, aren't used. HSE06's exact exchange is on VASP's coarser grid (PRECFOCK = Fast), which by an estimate puts about 1% of such cases off by 0.02 to 0.05 eV, or over 10% of a small value.", "search": "Paths were searched with the potential PET-MAD (PET-MAD-S 1.6, learned from r²SCAN without spin), with D3(BJ) added. From 3 choices of reacting atoms it relaxed 112 poses with the bonds half made, tried to climb from 16 of them to saddles, and drove the bonds from 10 other starts, and found 13 paths, repeats included. The choices were of these sorts: end on; side on. 6 of the lowest paths were then tried in DFT. The record gives one that runs downhill from the gas if there is one, and otherwise the lowest, preferring those without side reactions. Each saddle has a negative curvature in DFT, and was followed down on both sides. A lower path, or another reaction altogether, may exist. Any barrier between the gas and the path's start wasn't searched for in DFT. Beside those counts, a second search from 40 new starts, with another learned potential, offered DFT no further path. Paths that begin after some other reaction were refused.", "clusters": "A value “on a cluster” is the slab's in HSE06-D3(BJ), plus the named method's less HSE06-D3(BJ)'s on H18O2Si9, which is cut from each structure around the reacting atoms, with H on its 12 cut bonds. A gas is its own cluster. Those runs are PySCF's, all-electron and scalar-relativistic (X2C), with density fitting and no counterpoise correction. The functionals are in x2c-TZVPPall with added diffuse functions, and the VV10 and rVV10 terms are evaluated on densities that were converged without them. Whatever the cluster leaves out, such as most of a molecule's binding by dispersion, stays the hybrid's. As a test of the cut, the change from r²SCAN+rVV10 to HSE06-D3(BJ) in the reaction energy differs by 0.02 eV between cluster and slab, or 0% of that value. In six steps of deposition, ωB97M-V's values on a cluster lay a mean 0.07 eV (6%) from its values on the whole slab in our DFT code, mostly binding more, and 0.19 eV (25%) for one adsorption.", "zero_point_terms": "They are harmonic, from the vibrations of 10 atoms at and around the reacting bonds, with all the others held. DFT's are from central differences of 0.03 Å, which soften the turning of an X–H, so that a free H₂'s or HF's reads up to about 200i cm⁻¹. "}, "known_errors": ["Where 17 saddles from the same search were set against experiments, mostly for small molecules on silicon and metals, r²SCAN+rVV10's energy from the gas was off by 0.38 eV on average (70% of their mean size), and too low in 16. Against seven measured activation energies of eliminations from silanes, halodisilanes and germanes in the gas, r²SCAN+rVV10 with zero-point terms was off by 0.18 eV on average (8%), and missed our mark on the changes between like reactions (0.28 eV off, or about 100% of their mean size). On those molecules ωB97M-V (7%) and CCSD(T) (5%) met our marks. The highest step of one atom's removal didn't predict the measured activation energies of eight whole etches of Si and SiO₂, and missed our mark. Three of those, all by halogens or their atoms, had a stage for which no path to a stable product was found, and the other five were off by 0.8 eV on average (about 80%). These checks, and any counts of repeated searches, are from calculations in our DFT code, another code. The quickest 26 of 28 steps that were searched afresh in both codes had the same sort of outcome, though in one a search found only a part of the path. Their r²SCAN+rVV10 barriers and other energies differed by a mean 0.018 eV (under 2%), and by at most 0.05 eV but for two reaction energies (0.13 and 0.28 eV), whose searches probably found different products. The other 2 weren't compared.", "In a random 44 steps with a whole barrier, a harder search from another seed moved that by a mean 0.04 eV (3%), and lowered no highest saddle by over 0.05 eV, but in two it found only a barrier 0.3 or 0.5 eV (5 or 48%) higher. Of eight with a partial or stray path, it lowered one by 1.05 eV (75% of those barriers' mean). Of 11 with no barrier, it gave a saddle in one. ", "Energies are electronic ones, extrapolated to no smearing, with no zero-point, thermal or entropy terms and no spin–orbit coupling. They hold for this slab and coverage, and the slab's size wasn't varied for this case.", "Only this bond was searched, so the etchant may react more easily at another. "], "doubts": ["This is the flat monohydride, whereas a wafer that was last cleaned in HF is rougher and richer in H.", "Some of these results are doubtful; see the notes after them."], "reacting_bonds": {"mechanism_searched": "A search for the cleavage of just this bond found no path from the whole etchant and surface. So this one asked only for one O–O bond's parting beside it, and the equation tells what followed.", "how_the_search_began": "end on", "bonds_to_break": ["O81–O82"], "pairs_that_the_search_drew_together": ["Si52–O81"]}, "outcome": "One saddle was found on the path.", "values": [{"quantity": "barrier"}, {"quantity": "saddle's energy from the gas"}, {"quantity": "reverse barrier"}, {"quantity": "largest rise"}, {"quantity": "adsorption energy", "definition": "The energy of the adsorbed complex less that of the reactants apart. It's negative where the gas binds, before it reacts. Only places near the reacting sites were searched.", "eV": {"r²SCAN+rVV10": -0.31, "HSE06-D3(BJ)": -0.27, "rev-vdW-DF2": -0.29, "RPBE": 0.11, "ωB97M-V on a cluster": -0.27}, "agreement": "The slab's 3 methods with dispersion agree on the sign, and span 0.04 eV, or 13% of r²SCAN+rVV10's value. RPBE, without dispersion, has the opposite sign to r²SCAN+rVV10.", "zero_point_term_to_add_eV": {"r²SCAN+rVV10": 0.02}}, {"quantity": "reaction energy", "definition": "The energy of the path's end less that of the reactants apart. It's negative where the step releases energy. The product is the minimum in which this path ends, and may not be the lowest.", "eV": {"r²SCAN+rVV10": -5.04, "HSE06-D3(BJ)": -4.87, "rev-vdW-DF2": -4.71, "RPBE": -3.97, "ωB97M-V on a cluster": -5.15}, "agreement": "The slab's 3 methods with dispersion agree on the sign, and span 0.33 eV, or 7% of r²SCAN+rVV10's value. RPBE, without dispersion, has the same sign as r²SCAN+rVV10.", "zero_point_term_to_add_eV": {"r²SCAN+rVV10": 0.05}}], "notes": ["ωB97M-V on a cluster gave no energy for the saddle. A closed shell or a doublet on the cluster can't stand for the slab's spin."], "states": {"about": "All of these are r²SCAN+rVV10's, unless a key names another method. An atom's number is its place in the cell, and a bonded neighbour is any atom within about 1.3 times the sum of the covalent radii, which at a saddle can be a mere contact. Energies count from the surface before the step, with any arriving gas far away. An imaginary wavenumber is from DFT's curvature along a direction that the optimiser's model gave, so its size is roughly a lower limit. Stiff vibrations are the harmonic ones above 1300 cm⁻¹, of the atoms around the reacting bonds alone. A slab's gap and edges are those of the whole thin slab at its k-points, surface states and underside included, so they aren't the material's own. Those points omit Γ, so they can overstate even the slab's gap, and serve only to compare states. Where a molecule has no bound empty level, its LUMO is a state of its box. The dipole is the whole cell's, and is positive where its positive end is on top. Bader's charges are left out where their basins were doubtful, and on a slab with covalent bonds between like atoms, where their signs can mislead. Hirshfeld's are on another scale, and are usually several times smaller. ", "in_order": [{"state": "the surface before the step", "is": "a minimum", "stiff_vibrations_per_cm": [2151, 2158], "bonded_neighbours_Å": {"Si52": "H76 1.49, Si44 2.38, Si43 2.38, Si49 2.42"}, "hirshfeld_charges_e": {"Si52": 0.07}, "gap_eV": {"r²SCAN+rVV10": 1.65, "HSE06-D3(BJ)": 2.08}, "band_edges_from_the_vacuum_eV": {"r²SCAN+rVV10": {"highest_filled": -5.44, "lowest_empty": -3.79}, "HSE06-D3(BJ)": {"highest_filled": -5.67, "lowest_empty": -3.59}}, "dipole_e_Å": 0.04}, {"state": "the arriving gas", "is": "a molecule of H₂O₂", "lengths_Å": {"O81–O82": 1.45}, "stiff_vibrations_per_cm": [1326, 1430, 3721, 3733], "bonded_neighbours_Å": {"O81": "H83 0.97, O82 1.45", "O82": "H84 0.97, O81 1.45"}, "hirshfeld_charges_e": {"O81": -0.16, "O82": -0.16}, "homo_lumo_gap_eV": {"r²SCAN+rVV10": 5.91, "HSE06-D3(BJ)": 7.35}}, {"state": "the adsorbed complex", "is": "a minimum off the path, the lowest that was found with the gas whole, which may lie at another site", "energy_eV": -0.31, "lengths_Å": {"O81–O82": 1.45, "H84–H76": 1.79, "O81–Si42": 3.24}, "stiff_vibrations_per_cm": [1353, 1415, 2105, 2151, 3607, 3666], "bonded_neighbours_Å": {"Si42": "Si38 2.36, Si55 2.37, Si50 2.37, Si39 2.41", "H76": "Si52 1.50", "O81": "H83 0.97, O82 1.45", "O82": "H84 0.97, O81 1.45", "H84": "O82 0.97"}, "hirshfeld_charges_e": {"Si42": 0.01, "H76": -0.07, "O81": -0.12, "O82": -0.14, "H84": 0.13}, "gap_eV": {"r²SCAN+rVV10": 1.64, "HSE06-D3(BJ)": 2.08}, "dipole_e_Å": -0.01}, {"state": "the path's start", "is": "a minimum", "energy_eV": -0.23, "lengths_Å": {"O81–O82": 1.45, "Si52–O81": 2.89}}, {"state": "the saddle", "is": "a saddle", "energy_eV": 0.45, "lengths_Å": {"O81–O82": 1.72, "Si52–O81": 1.97}, "imaginary_wavenumber_per_cm": 397, "stiff_vibrations_per_cm": [2052, 2138, 3642, 3651], "bonded_neighbours_Å": {"Si52": "H76 1.51, O81 1.97, Si44 2.37, Si49 2.47, Si43 2.51", "O81": "H83 0.97, Si52 1.97", "O82": "H84 0.97"}, "hirshfeld_charges_e": {"Si52": 0.1, "O81": -0.1, "O82": -0.18}, "gap_eV": {"r²SCAN+rVV10": 1.03, "HSE06-D3(BJ)": 1.36}, "dipole_e_Å": 0.11}, {"state": "the path's end", "is": "a minimum", "energy_eV": -5.04, "lengths_Å": {"O81–O82": 2.79, "Si52–O81": 1.67}, "stiff_vibrations_per_cm": [1614, 2146, 2181, 3657, 3832], "bonded_neighbours_Å": {"Si52": "H76 1.49, O81 1.67, Si44 2.36, Si49 2.39", "O81": "Si52 1.67, Si43 1.67", "O82": "H84 0.96, H83 0.97"}, "hirshfeld_charges_e": {"Si52": 0.23, "O81": -0.29, "O82": -0.25}, "gap_eV": {"r²SCAN+rVV10": 1.77, "HSE06-D3(BJ)": 2.19}, "dipole_e_Å": 0.19, "other_bonds_since_the_reactants": "Si43–O81 and O82–H83 formed, and Si43–Si52 and O81–H83 parted"}]}, "structures": {"about": "Positions in Å of the reacting groups and the atoms that hold them, with the vacuum along +z. The minima and saddles are r²SCAN+rVV10's. The slab is periodic in its plane, so two bonded atoms may be printed a cell apart.", "the path's start": "Si43 4.06 1.49 13.65; Si44 6.82 4.25 13.63; Si49 3.25 5.06 14.78; Si52 4.95 3.37 14.81; H76 5.23 3.14 16.27; O81 6.94 1.41 15.55; O82 7.83 2.26 16.32; H83 6.57 0.85 16.25; H84 7.29 3.07 16.36", "the saddle": "Si43 4.06 1.45 13.66; Si44 6.85 4.29 13.62; Si49 3.27 5.00 14.78; Si52 5.10 3.35 14.93; H76 5.24 3.58 16.41; O81 6.23 1.77 15.25; O82 7.67 2.04 16.16; H83 5.83 1.18 15.91; H84 7.40 2.91 16.49"}, "notes_on_the_results": {"doubts": ["By the path's end, Si43–Si52 and O81–H83 parted too. The search didn't ask for that, and the energies include it."]}, "run_times": ["search for the step's paths with the learned potential PET-MAD and D3(BJ), 2 runs (84 atoms): 2,155 to 4,584 s each on 16 vCPUs (AMD EPYC).", "starts for a second search with the learned potential PET-MAD and D3(BJ), 2 runs (84 atoms): 308 to 331 s each on 8 vCPUs (AMD EPYC).", "searches for saddles and their ends with a learned potential, and not DFT, 2 runs (84 atoms): 61 to 141 s each on one shared H100.", "search for the lowest product with the learned potential PET-MAD and D3(BJ) (84 atoms): 194 s on 16 vCPUs (Intel Xeon).", "single points of a molecule or a capped cluster in HSE06-D3(BJ), ωB97M-V, r²SCAN+rVV10, in a triple-zeta basis, in PySCF, 2 runs (4 to 25 atoms): 19 to 340 s each on 8 vCPUs (Intel Xeon).", "single points of a molecule or a capped cluster in HSE06-D3(BJ), ωB97M-V, r²SCAN+rVV10, in a triple-zeta basis, in PySCF, 2 runs (29 atoms): 296 to 353 s each on 16 vCPUs (AMD EPYC).", "search for open lines to the bond with the learned potential PET-MAD and D3(BJ) (84 atoms): 930 s on 16 vCPUs (AMD EPYC).", "search for an intact product with the learned potential PET-MAD and D3(BJ) (84 atoms): 535 s on 16 vCPUs (AMD EPYC)."]}